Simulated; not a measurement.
{"formula": "TbFe2Si2", "space_group": "I4/mmm", "property": "surface energy and work function", "of": {"face": "(1 0 1)", "termination": "half a plane of Tb, with Fe at 0.91 Å beneath it as cut"}, "method": {"name": "r²SCAN on a slab", "program": "our DFT code", "known_error": "In our r²SCAN tests on four faces of Fe and Ni, work functions were 0.25 to 1.0 eV too low, and Fe's mean surface energy matched measurement; other magnets' are untested."}, "notes": ["The slab was started in the crystal's magnetic order, and no other was tried at the face.", "The surface stress is rough: in our test on one face of a metal, it went from 0.8 to 1.9 N/m with the mesh and the thickness.", "The moments are sizes, for each element's outermost atoms, however deep those lie. Each is within a sphere whose radius is about 0.4 of its atom's shortest bond, so a change in that bond at the face changes the value by that alone.", "The cut leaves half of one plane on each side, and a face that ends in a whole plane can have very different values.", "The cut breaks 18.6 Tb–Fe (3.25 Å), 18.6 Tb–Si (2.99 Å), 9.3 Fe–Fe (2.74 Å) and 9.3 Fe–Si (2.40 Å) bonds per nm², for the two new faces together.", "The slab is bare and stoichiometric. A learned potential (PET-OMat) chose its cut and starting positions, from which r²SCAN relaxed it. A reconstruction may have been missed, and no other thickness was tried.", "The remaining notes are on the crystal's structure and ground state.", "Tb is calculated as trivalent, with its 4f electrons held in the core, so their moment and levels are left out. Its PAW file is pslibrary's, regenerated with an added f projector that was set by agreement with VASP.", "r²SCAN can give a metal moments that are too large, or that the real one lacks, and can choose the wrong order."], "structure": {"cell": {"a": 3.87, "c": 10.448}, "sites": [["Tb", "2a", 0, 0, 0], ["Fe", "4d", 0, 0.5, 0.25], ["Si", "4e", 0, 0, 0.3855]], "relaxed_in": "r²SCAN", "starting_structure": "a calculated one from the Materials Project", "slab": {"atoms": 30, "thickness_A": 10.9, "surface_cell": {"a": 3.87, "b": 11.14, "gamma": 90.0}}}, "values": {"surface_energy_J_per_m2": 1.99, "work_function_eV": 3.21, "tensile_surface_stress_averaged_over_directions_N_per_m": -0.1, "outer_atoms_move_out_from_slab_middle_A": {"Tb": -0.26}, "moment_within_spheres_of_topmost_atoms_μB": {"Fe": 2.5}, "their_moment_within_spheres_in_the_crystal_μB": {"Fe": 2.61}}, "ground_state": {"method": "r²SCAN", "program": "our DFT code", "energy_above_hull_meV_per_atom": 0, "magnetic_order_without_4f_moments": "ferromagnetic"}, "notes_on_the_results": {"notes": ["Another cut of this face gives 1.97 J/m², as the mean of its two sides."]}, "run_times": {"this_property": ["The learned potential PET-OMat, first guess at the structure, which DFT may not use (5 atoms): 14 s on 4 vCPUs (AMD EPYC).", "The learned potential PET-OMat, screening and relaxations of candidate slabs, 3 runs (at most 96 atoms): from 30 s (1 face) to 2.2 min (12 faces) on 16 vCPUs (AMD EPYC), summing to 3.4 min.", "Our DFT code, r²SCAN relaxation in a fixed cell, 5 runs (spin-polarised, cell with vacuum): from 35 s (15 atoms, 100 k-points, 5 steps) to 2.1 min (25 atoms, 50 k-points, 6 steps) on 16 vCPUs (AMD EPYC), summing to 7.0 min.", "Our DFT code, r²SCAN single point, 8 runs (spin-polarised): from 25 s (10 atoms, 1,260 k-points) to 2.4 min (30 atoms, 70 k-points, cell with vacuum) on 16 vCPUs (AMD EPYC), summing to 9.6 min.", "Our DFT code, r²SCAN single point, 2 runs (5 atoms, 2,548 k-points, spin-polarised): 53 s to 1.9 min each on 4 vCPUs (AMD EPYC).", "Together these used 5.5 vCPU-hours.", "These runs were for 5 cuts of its faces together."]}}